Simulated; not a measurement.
{"formula": "AlVMoO7", "space_group": "Pnma", "property": "surface energy and band edges", "of": {"face": "(4 1 0)", "termination": "O, with O at 0.16 Å and 2 O at 0.42 Å beneath it as cut"}, "method": {"name": "r²SCAN on a slab, with HSE06 for the band edges that are marked so", "program": "dft", "known_error": "In our tests on ten faces, ionisation energies were on average 0.4 eV off in HSE06 and 0.8 in r²SCAN, and up to 1.1 and 1.7 too low (MgO), and seven faces' affinities 0.3 and 0.4 eV off on average, and up to 0.9 and 1.2; the surface energy is untested."}, "notes": ["The cut breaks 3.9 Al–O (1.84 to 1.86 Å), 2.0 Mo–O (1.76 Å) and 2.0 V–O (1.82 Å) bonds per nm², for the two new faces together.", "The slab is bare and stoichiometric. A learned potential (PET-OMat) chose its cut and starting positions, from which r²SCAN relaxed it, with its middle held. A reconstruction may have been missed.", "The remaining notes are on the crystal's structure and ground state.", "In our tests on thirteen oxides of pentavalent V, the gap in r²SCAN was from 13% narrower than the measured one to 30% wider, and more often wider."], "caution": "Some of these results are doubtful; see the notes after them.", "values": {"surface_energy_J_per_m2": 0.54, "ionisation_energy_eV": 8.25, "electron_affinity_eV": 5.63, "ionisation_energy_hse06_eV": 9.03, "electron_affinity_hse06_eV": 5.17, "gap_at_face_eV": 2.61, "tensile_surface_stress_averaged_over_directions_N_per_m": 0.7, "outer_atoms_move_out_from_slab_middle_A": {"O": 0.77}}, "structure": {"cell": {"a": 12.788, "b": 5.372, "c": 8.171}, "sites": [["Al", "4c", 0.1123, 0.25, 0.2346], ["V", "4c", 0.0132, 0.25, 0.5695], ["Mo", "4c", 0.3555, 0.25, 0.454], ["O", "4c", 0.0921, 0.25, 0.7177], ["O", "4c", 0.2468, 0.25, 0.322], ["O", "4c", 0.4731, 0.25, 0.3423], ["O", "8d", 0.07, 0.0209, 0.4026], ["O", "8d", 0.1482, 0.008, 0.0848]], "relaxed_in": "r²SCAN", "starting_structure": "a measured one from the Crystallography Open Database", "slab": {"atoms": 240, "thickness_A": 16.5, "surface_cell": {"a": 8.17, "b": 25.01, "gamma": 90.0}}}, "ground_state": {"method": "r²SCAN", "program": "dft", "energy_above_hull_meV_per_atom": 1, "magnetic_order": "none"}, "notes_on_the_results": {"notes": ["Relaxing forms new V–O bonds of 1.71 Å in place of severed ones.", "It moves O atoms by up to 2.2 Å, so the values are of a face that has rearranged, and may no longer end as it was cut.", "The surface energy isn't converged with thickness: a thinner slab gives 0.61 J/m².", "The surface stress isn't converged with thickness: a thinner slab gives 1.0 N/m."]}, "run_times": {"this_property": ["The learned potential PET-OMat, first guess at the structure, which DFT may not use (40 atoms): 10 s on 4 vCPUs (Intel Xeon).", "The learned potential PET-OMat, screening and relaxations of candidate slabs, 5 runs: from 14 s (at most 128 atoms) to 16 min (at most 128 atoms, 12 faces) on 16 vCPUs, summing to 34 min.", "r²SCAN relaxation in a fixed cell, 2 runs (6 k-points, cell with vacuum): 37 s (40 atoms, 5 steps) and 2.3 min (80 atoms, 7 steps) on 4 vCPUs (Intel Xeon 6975P-C).", "r²SCAN single point, 4 runs: from 23 s (40 atoms, 24 k-points) to 89 s (80 atoms, 12 k-points, cell with vacuum) on 4 vCPUs (Intel Xeon 6975P-C), summing to 3.3 min.", "r²SCAN single point with band energies, 4 runs (cell with vacuum): from 40 s (80 atoms, 12 k-points, bands at 22 k-points) to 7.1 min (240 atoms, 3 k-points, bands at 10 k-points) on 16 vCPUs, summing to 13 min.", "HSE06 single point with band energies (40 atoms, 30 k-points, bands at 5 k-points): 45 s on 32 vCPUs (AMD EPYC).", "r²SCAN single point with band energies, 2 runs (40 atoms, bands at 1 k-point): 28 s (30 k-points) and 30 s (18 k-points) on 4 vCPUs (Intel Xeon).", "HSE06 single point (40 atoms, 6 k-points, cell with vacuum): 5.5 min on 16 vCPUs (AMD EPYC).", "r²SCAN relaxation in a fixed cell, 6 runs (cell with vacuum): from 22 s (80 atoms, 4 k-points, 7 steps) to 3.6 min (240 atoms, 2 k-points, 8 steps) on 16 vCPUs, summing to 9.2 min.", "r²SCAN single point, 10 runs: from 8 s (80 atoms, 2 k-points, cell with vacuum) to 85 s (160 atoms, 3 k-points, cell with vacuum) on 16 vCPUs, summing to 5.1 min.", "r²SCAN single point (40 atoms, 30 k-points): 46 s on 4 vCPUs (Intel Xeon).", "HSE06 single point, 3 runs (2 k-points, cell with vacuum): from 50 s (80 atoms) to 9.1 min (160 atoms) on 16 vCPUs, summing to 12 min.", "Together these used 22 vCPU-hours.", "These runs were for 4 cuts of its faces together."]}}